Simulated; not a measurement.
{"formula": "TlI", "space_group": "Pm-3m", "property": "relaxed structure and ground state", "method": {"name": "r²SCAN", "program": "dft", "spin_orbit_shift_from": {"band gap": "r²SCAN+SOC", "formation energy": "r²SCAN+SOC"}, "in_general": "The crystal is relaxed with density functional theory in a plane-wave PAW code, using r²SCAN, a meta-GGA functional, with spin. DFT starts from a learned potential's guess (PET-MAD or PET-OMat) where that lies near the starting structure, and from the starting structure too where the guess goes far. A few collinear magnetic orders are tried wherever a moment survives, and the relaxation keeps the starting symmetry unless such an order lowers it. All this is at 0 K, for perfectly ordered crystals, without zero-point energy, spin–orbit coupling, a Hubbard U or long-range dispersion forces."}, "structure": {"cell": {"a": 4.245}, "sites": [["Tl", "1a", 0, 0, 0], ["I", "1b", 0.5, 0.5, 0.5]], "relaxed_in": "r²SCAN", "starting_structure": "a calculated one from the Materials Project", "before_relaxation": {"space_group": "Pm-3m", "cell": {"a": 4.238}, "sites": [["Tl", "1a", 0, 0, 0], ["I", "1b", 0.5, 0.5, 0.5]]}}, "values": {"volume_Å3_per_atom": 38.24, "density_g_per_cm3": 7.19, "formation_energy_eV_per_atom": -0.736, "cohesive_energy_eV_per_atom": 2.41, "band_gap_eV": 2.08, "least_direct_gap_eV": 2.48, "formation_energy_with_spin_orbit_eV_per_atom": -0.648, "band_gap_with_spin_orbit_eV": 1.19, "magnetic_order": "none"}, "notes_on_the_results": {"notes": ["Relaxed TlI: space group Pm-3m, 2 atoms in the primitive cell, 38.24 Å³ per atom, 7.19 g/cm³", "Neighbours: Tl has 8 I at 3.68 Å [TlI₈ cube]. I has 8 Tl at 3.68 Å.", "Formation energy: −0.736 eV per atom, from hcp Tl (space group P6_3/mmc) and solid I₂ (space group Cmce).", "Magnetism: no moments survive from a start with parallel spins.", "Band gap (r²SCAN): 2.08 eV, indirect, from a point near k = (0.17, 0.17, 0.17) to R. The least direct gap is 2.48 eV, at X. Here k is in the reciprocal axes of the conventional cell.", "Band gap in r²SCAN, with spin–orbit coupling: 1.19 eV, against 2.08 eV without it. With it the least direct gap is 2.07 eV.", "In r²SCAN the coupling raises the formation energy by 0.088 eV per atom, to −0.648."]}, "run_times": {"this_calculation": ["r²SCAN single point, 2 runs (2 atoms): 1 s (5×5×5 k-mesh) and 6 s (108 k-points, spin-polarised) on 4 vCPUs (Intel Xeon).", "r²SCAN relaxation, 2 runs (2 atoms, 4 steps): 7 s (500 k-points) and 15 s (108 k-points) on 4 vCPUs (Intel Xeon).", "r²SCAN single point with band energies, 3 runs (2 atoms, 108 k-points): from 2 s (bands at 18 k-points) to 7 s (bands at 50 k-points) on 4 vCPUs (Intel Xeon), summing to 14 s.", "r²SCAN+SOC single point with band energies, 2 runs (2 atoms, 5×5×5 k-mesh): 6 s (bands at 8 k-points) and 31 s (with a search for the band edges over many further k-points) on 4 vCPUs (Intel Xeon).", "Together these used 5.3 vCPU-minutes."]}}